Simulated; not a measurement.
{"formula": "CdO", "space_group": "Pm-3m", "property": "phonon spectrum", "method": {"name": "harmonic phonons by finite displacements in r²SCAN", "program": "Our DFT code for the forces and phonopy 4.13 for the interpolation, with our own scripts for the force constants and sums", "known_error": "In our tests of r²SCAN, 11 of 136 crystals with a measured structure had an imaginary mode, and in 7 crystals whose lowest mode was at 20i to 73i cm⁻¹, VASP's lay within 9 cm⁻¹ of it."}, "notes": ["The force constants are from frozen waves at 10 distinct wavevectors, on a superlattice that is at least 11 Å across.", "The electrons are smeared by 0.15 eV, which weakens any anomaly that comes from the Fermi surface.", "The zone's boundary is listed only where a wave doubles the cell.", "In a metal an imaginary mode can depend on the functional: in our test on a compound without moments, one of about 70i cm⁻¹ in r²SCAN was a real 75 in PBEsol.", "The k-points can move a metal's low modes far: in our tests a denser mesh raised one by half in one metal, and made a large imaginary one real in another.", "The dispersion's lines are in the reciprocal axes of the conventional cell, and run from Γ up to the wave that doubles the primitive cell. A point with * is interpolated, which is least sure for the lowest branches, and can make a real mode imaginary.", "A negative frequency is an imaginary one."], "caution": "Some of these results are doubtful; see the notes after them.", "values": {"has_imaginary_modes": true, "most_imaginary_frequency_cm-1": -245, "most_imaginary_at": "M", "highest_frequency_cm-1": 457, "optical_frequencies_at_gamma_cm-1": [126, 126, 126], "frequencies_at_zone_boundary_cm-1": {"M": [-245, -65, 159, 159, 374, 374], "X": [-178, -178, -24, -24, 217, 452], "R": [149, 149, 149, 313, 313, 313]}, "dispersion_cm-1": {"(ζ, 0, 0)": {"ζ = 0": [0, 0, 0, 126, 126, 126], "ζ = 1/8*": [-28, -28, 91, 103, 103, 272], "ζ = 1/4": [-89, -89, 44, 44, 157, 416], "ζ = 3/8*": [-155, -155, -9, -9, 198, 458], "ζ = 1/2": [-178, -178, -24, -24, 217, 452]}, "(ζ, ζ, 0)": {"ζ = 0": [0, 0, 0, 126, 126, 126], "ζ = 1/8*": [-47, 79, 82, 84, 212, 284], "ζ = 1/4": [-158, -26, 117, 143, 291, 387], "ζ = 3/8*": [-225, -57, 144, 162, 348, 389], "ζ = 1/2": [-245, -65, 159, 159, 374, 374]}, "(ζ, ζ, ζ)": {"ζ = 0": [0, 0, 0, 126, 126, 126], "ζ = 1/8*": [76, 76, 77, 194, 194, 290], "ζ = 1/4": [111, 111, 130, 254, 254, 354], "ζ = 3/8*": [139, 139, 143, 298, 298, 331], "ζ = 1/2": [149, 149, 149, 313, 313, 313]}}, "density_of_states": {"bin_width_cm-1": 25, "percent_of_modes": [2, 4, 5, 7, 8, 10, 12, 3, 3, 2, 2, 3, 3, 4, 4, 5, 3, 2, 0], "percent_imaginary": 16.1}, "mean_frequency_cm-1": null, "zero_point_energy_meV_per_atom": null, "vibrational_entropy_J_per_K_mol_atoms": null, "isochoric_heat_capacity_J_per_K_mol_atoms": null}, "measured": ["Measured on CdO (rocksalt, Fm-3m): highest zone-centre phonon 262 cm⁻¹ (infrared measurements)."], "structure": {"cell": {"a": 2.889}, "sites": [["Cd", "1a", 0, 0, 0], ["O", "1b", 0.5, 0.5, 0.5]], "relaxed_in": "r²SCAN", "starting_structure": "a calculated one from the Materials Cloud three-dimensional crystals database, as copied in the data set Massive Atomic Diversity"}, "ground_state": {"method": "r²SCAN", "program": "our DFT code", "energy_above_hull_meV_per_atom": 424, "magnetic_order": "none"}, "notes_on_the_results": {"notes": ["The imaginary modes weren't calculated again with more k-points, although too few can make one where the bands are steep.", "There are imaginary modes at 5 of the 10 wavevectors that were calculated. The lowest calculated mode is 245i cm⁻¹ at M. It has 100% of its kinetic energy on O. O moves furthest. So the crystal, as calculated, would distort at 0 K, unless zero-point motion prevents it. Heat can make such a structure stable, which harmonic phonons can't show.", "The sums over the modes don't count as values, since they need every mode to be real. With every imaginary mode, which is 16.1% of all, taken as a real one of the same size, the sums over the zone give a mean frequency of 186 cm⁻¹, a zero-point energy of 34.7 meV per atom, and at 298 K an entropy of 35.1 and a heat capacity of 22.8 J/(K·mol of atoms).", "It's calculated as a metal, without LO–TO splitting, so if the real crystal has a gap, the top of each band of modes may be too low.", "The remaining notes are on the crystal's structure and ground state.", "The crystal lies 424 meV per atom above another structure of this formula, a measured one (COD 9006671) in space group Fm-3m."]}, "run_times": {"this_property": ["Our DFT code, r²SCAN single point (2 atoms, 24×24×24 k-mesh): 13 s on 4 vCPUs (AMD EPYC).", "Our DFT code, r²SCAN single point, 11 runs: from 27 s (4 atoms, 6,912 k-points) to 2.0 min (8 atoms, 3,456 k-points) on 16 vCPUs (AMD EPYC), summing to 12 min.", "phonopy, phonon spectrum and thermal properties from given force constants (2 atoms): 2 s on 4 vCPUs (AMD EPYC).", "phonopy, phonon density of states from given force constants (2 atoms): 2 s on 4 vCPUs (AMD EPYC).", "phonopy, phonon dispersion from given force constants (2 atoms): 2 s on 4 vCPUs (AMD EPYC).", "Together these used 3.2 vCPU-hours."]}}